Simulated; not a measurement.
{"formula": "Sr2Zn2GeSi", "space_group": "P-6m2", "property": "optical response and colour of a metal", "method": {"name": "r²SCAN", "program": "dft", "known_error": "In our tests on 21 metals, its reflectance near 633 nm missed the measured one by 4 percentage points in the median, but by 19 to 28 in copper, TiN and AuAl₂, and in an earlier test by 38 in VN."}, "notes": ["The spectrum is that of independent particles, without local fields or spin–orbit coupling. The free electrons' damping isn't calculated, but taken as 0.1 eV. The transitions between bands are smeared by 0.1 eV, and their lifetimes, which would smooth peaks and dips, are left out.", "A reflectance is a flat surface's at normal incidence, and the colour is that of its mirror reflection in daylight. They and ε are means over polarisations. The film is free-standing and has that mean ε, and the sunlight is AM1.5G. The sphere is far smaller than the wavelength, and a value for a range is a mean over photon energy. The dip is the lowest clear local minimum from 390 to 750 nm, and its place is only rough.", "The lowest plasmon is taken as the first energy at which ε₁ rises through zero with an ε₂ under 2, or under 5 if that zero is sharp. The strongest peak of energy loss can lie far higher. Over 8 eV ε₁ often grazes zero, so the plasmon can be many eV wide, and another zero could have counted. Its energy hasn't been tested against measurement."], "values": {"unscreened_plasma_energy_of_free_electrons_eV": 1.59, "least_unscreened_plasma_energy_over_polarisations_eV": 0.8, "polarisation_of_plasmon_and_onset": "across c", "lowest_plasmon_eV": 12.01, "interband_onset_eV": null, "reflectance_percent": {"450 nm": 39, "550 nm": 52, "633 nm": 52, "650 nm": 52}, "permittivity_at_633_nm": {"ε1": 8.3, "ε2": 24}, "dip_in_reflectance": {"wavelength_nm": 410, "reflectance_percent": 33}, "interband_ε2": {"0.5 eV": 5.9, "0.75 eV": 0.73, "1 eV": 0.3, "1.25 eV": 17, "1.5 eV": 16, "2 eV": 23, "3 eV": 8.1, "5 eV": 6.3}, "colour_CIELAB": {"L*": 77, "a*": -4, "b*": 12, "C*": 13}, "sunlight_absorbed_by_an_opaque_piece_percent": 54, "daylight_through_a_10_nm_film_percent": 23, "width_of_hyperbolic_range_eV": 0.0, "absorption_of_a_small_sphere_in_water_um2_per_um3": {"400 to 700 nm": 16, "700 to 1350 nm": 2.6}, "mean_interband_ε2_from_800_to_2500_nm": 7.8}, "structure": {"cell": {"a": 4.307, "c": 9.013}, "sites": [["Sr", "2g", 0, 0, 0.249], ["Zn", "1c", "1/3", "2/3", 0], ["Zn", "1f", "2/3", "1/3", 0.5], ["Ge", "1d", "1/3", "2/3", 0.5], ["Si", "1e", "2/3", "1/3", 0]], "relaxed_in": "r²SCAN", "starting_structure": "a calculated one from the Open Quantum Materials Database"}, "ground_state": {"method": "r²SCAN", "program": "dft", "energy_above_hull_meV_per_atom": 1, "magnetic_order": "none"}, "notes_on_the_results": {"notes": ["The free electrons' plasma energy is 1.59 eV (1.9 across c and 0.8 along c). The plasmon is given for light polarised across c, where the crystal conducts best. That polarisation's ε₁ first rises through zero at 0.46 eV, but with an ε₂ of 14 that is too damped to count as a plasmon. The lowest zero that is sharp, or has little loss, is the plasmon at 12.01 eV.", "Up to 8 eV, the mean ε₂ of the transitions between bands has local peaks of 22 at 1.4 eV, 24 at 1.9 eV and 14 at 3.4 eV. For light polarised across c, the ε₂ of the transitions between bands is already over 1 at 0.3 eV, the lowest energy that is looked at, so no onset is given. But it falls under 1 higher up. Counting only energies below 5 eV, it stays there longest from 0.76 eV, and that stretch ends at 1.04 eV. A clear window, in which it stays under 1 just above the plasmon, is looked for only where the plasmon lies under 5 eV.", "At 633 nm, depending on the polarisation, it reflects 55% across c and 45% along c, a contrast of 10 points.", "Between 0.5 and 5 eV, a small sphere of it in water absorbs with its most prominent peak at 2.92 eV, where its cross-section for each volume is 23 μm² per μm³ and ε is 0.58 + 10i for the polarisation that absorbs most. By 5 eV that cross-section has risen further, to 84. The sphere's plasmon needs ε₁ near −3.5 and a small ε₂.", "From 3.49 eV to 5.47 eV, ε₁ is negative for one polarisation and positive for another, and that is the widest of several such stretches. But to count as hyperbolic it has to be larger in size than ε₂ in both, and no such range is 0.05 eV wide. Within that stretch it comes nearest at 4.36 eV, where ε is −5.3 + 8.1i across c and 5.0 + 7.6i along c."]}, "run_times": {"this_property": ["r²SCAN single point with independent-particle optics (6 atoms, 500 k-points, 51 empty bands, k·p interpolation between the k-points): 13 min on 4 vCPUs (AMD EPYC)."]}}